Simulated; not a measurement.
{"formula": "Sc3Ru2Ge", "space_group": "P4/mmm", "property": "optical response and colour of a metal", "method": {"name": "r²SCAN", "program": "dft", "known_error": "In our tests on 21 metals, its reflectance near 633 nm missed the measured one by 4 percentage points in the median, but by 19 to 28 in copper, TiN and AuAl₂, and in an earlier test by 38 in VN."}, "notes": ["The spectrum is that of independent particles, without local fields or spin–orbit coupling. The free electrons' damping isn't calculated, but taken as 0.1 eV. The transitions between bands are smeared by 0.1 eV, and their lifetimes, which would smooth peaks and dips, are left out.", "A reflectance is a flat surface's at normal incidence, and the colour is that of its mirror reflection in daylight. They and ε are means over polarisations. The film is free-standing and has that mean ε, and the sunlight is AM1.5G. The sphere is far smaller than the wavelength, and a value for a range is a mean over photon energy. The dip is the lowest clear local minimum from 390 to 750 nm, and its place is only rough.", "The lowest plasmon is taken as the first energy at which ε₁ rises through zero with an ε₂ under 2, or under 5 if that zero is sharp. The strongest peak of energy loss can lie far higher. Over 8 eV ε₁ often grazes zero, so the plasmon can be many eV wide, and another zero could have counted. Its energy hasn't been tested against measurement."], "structure": {"cell": {"a": 3.301, "c": 9.339}, "sites": [["Sc", "1a", 0, 0, 0], ["Sc", "2g", 0, 0, 0.3238], ["Ru", "2h", 0.5, 0.5, 0.1705], ["Ge", "1d", 0.5, 0.5, 0.5]], "relaxed_in": "r²SCAN", "starting_structure": "a calculated one from the Alexandria database"}, "values": {"unscreened_plasma_energy_of_free_electrons_eV": 4.83, "least_unscreened_plasma_energy_over_polarisations_eV": 3.14, "polarisation_of_plasmon_and_onset": "across c", "lowest_plasmon_eV": 14.36, "interband_onset_eV": null, "reflectance_percent": {"450 nm": 47, "550 nm": 49, "633 nm": 56, "650 nm": 58}, "permittivity_at_633_nm": {"ε1": -3.5, "ε2": 19}, "dip_in_reflectance": {"wavelength_nm": 390, "reflectance_percent": 45}, "interband_ε2": {"0.5 eV": 19, "0.75 eV": 14, "1 eV": 28, "1.25 eV": 34, "1.5 eV": 35, "2 eV": 18, "3 eV": 15, "5 eV": 11}, "plasmonic_quality_−ε1/ε2_at_633_nm": 0.18, "colour_CIELAB": {"L*": 76, "a*": 3, "b*": 4, "C*": 5}, "sunlight_absorbed_by_an_opaque_piece_percent": 43, "daylight_through_a_10_nm_film_percent": 26, "width_of_hyperbolic_range_eV": 0.0, "absorption_of_a_small_sphere_in_water_um2_per_um3": {"400 to 700 nm": 14, "700 to 1350 nm": 4.2}, "mean_interband_ε2_from_800_to_2500_nm": 26}, "ground_state": {"method": "r²SCAN", "program": "dft", "energy_above_hull_meV_per_atom": 23, "magnetic_order": "none"}, "notes_on_the_results": {"notes": ["The free electrons' plasma energy is 4.83 eV (5.5 across c and 3.1 along c). The plasmon is given for light polarised across c, where the crystal conducts best. That polarisation's ε₁ first rises through zero at 0.87 eV, but with an ε₂ of 23 that is too damped to count as a plasmon. The lowest zero that is sharp, or has little loss, is the plasmon at 14.36 eV.", "Up to 8 eV, the mean ε₂ of the transitions between bands has local peaks of 35 at 1.5 eV and 20 at 4.1 eV. For light polarised across c, the ε₂ of the transitions between bands is already over 1 at 0.3 eV, the lowest energy that is looked at, so no onset is given. A clear window, in which it stays under 1 just above the plasmon, is looked for only where the plasmon lies under 5 eV.", "At 633 nm, by axis, ε is −1.6 + 16i across c and −7.3 + 26i along c. Depending on the polarisation, it reflects 52% across c and 63% along c, a contrast of 11 points.", "The absorption of a small sphere of it in water has no strong, clear peak between 0.5 and 5 eV, but rises to 47 μm² per μm³ by 5 eV. The sphere's plasmon needs ε₁ near −3.5 and a small ε₂.", "From 0.46 eV to 0.87 eV, ε₁ is negative for one polarisation and positive for another, and that is the widest of several such stretches. But to count as hyperbolic it has to be larger in size than ε₂ in both, and no such range is 0.05 eV wide. Within that stretch it comes nearest at 0.76 eV, where ε is −18 + 18i across c and 22 + 22i along c."]}, "run_times": {"this_property": ["r²SCAN single point with independent-particle optics (6 atoms, 588 k-points, 147-point k-mesh for the optics, 96 bands, k·p interpolation between the k-points): 39 s on 4 vCPUs (AMD EPYC)."]}}